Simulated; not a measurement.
{"formula": "UN", "space_group": "Fm-3m", "property": "relaxed structure and ground state", "method": {"name": "r²SCAN-L", "program": "VASP 6.6.1", "in_general": "The crystal is relaxed with density functional theory in VASP, a plane-wave PAW code, using r²SCAN-L, a meta-GGA functional that takes the density's Laplacian in place of the orbitals' kinetic energy, with spin. DFT starts from a learned potential's guess (PET-MAD or PET-OMat) where that lies near the starting structure, and from the starting structure too where the guess goes far. A few collinear magnetic orders are tried wherever a moment survives, and the relaxation keeps the starting symmetry unless such an order lowers it. All this is at 0 K, for perfectly ordered crystals, without zero-point energy, spin–orbit coupling, a Hubbard U or long-range dispersion forces. VASP gives the energies, forces and stresses, and our own optimiser moves the atoms and the cell, with the stress corrected for the finite cutoff. With moments it converges badly in VASP at these settings. In our tests on 16 small magnets a tenth of its runs failed, and only four crystals had a result after four or more hours on 16 CPUs. Four elements that it doesn't take here converged in it to energies that seem too low by over 0.1 eV per atom, and a compound could do the same.", "caveats": ["The moments on uranium are the spins alone, without the orbital moment, which opposes the spin and is usually as large or larger. The real moments on uranium, and their order, may be quite different, and in many such metals they vanish.", "Spin–orbit coupling, which is left out, splits the 5f bands of uranium, and DFT can miss strong correlation in them, so the real states at the Fermi level may be quite different.", "In our tests this functional took one or more elements, which it isn't run on, to energies that seem too low by over 0.1 eV per atom. A compound could do the same."]}, "notes": ["The moments on uranium are the spins alone, without the orbital moment, which opposes the spin and is usually as large or larger. The real moments on uranium, and their order, may be quite different, and in many such metals they vanish.", "Uranium has no stable isotope, so this crystal is radioactive."], "values": {"volume_Å3_per_atom": 14.94, "density_g_per_cm3": 14.0, "formation_energy_eV_per_atom": -1.546, "band_gap_eV": 0.0, "magnetic_order": "antiferromagnetic", "net_spin_moment_μB_per_formula_unit": 0.0, "largest_atomic_spin_moment_μB": 1.49}, "structure": {"cell": {"a": 4.926}, "sites": [["U", "4a", 0, 0, 0], ["N", "4b", 0.5, 0.5, 0.5]], "relaxed_in": "r²SCAN-L", "starting_structure": "a measured one from the Crystallography Open Database", "before_relaxation": {"space_group": "Fm-3m", "cell": {"a": 4.89}, "sites": [["U", "4a", 0, 0, 0], ["N", "4b", 0.5, 0.5, 0.5]]}}, "measured": ["Measured at an unlisted temperature: a = 4.890 Å (Monatshefte für Chemie 110, 1109, 1979; COD 1537957). The relaxed volume is 2.2% larger."], "notes_on_the_results": {"notes": ["Relaxed UN: space group Fm-3m, 2 atoms in the primitive cell, 14.94 Å³ per atom, 14.00 g/cm³", "Neighbours: U has 6 N at 2.46 Å and 12 U at 3.48 Å [UN₆ octahedron]. N has 6 U at 2.46 Å.", "Formation energy: −1.546 eV per atom, from α-U (space group Cmcm) and N₂ molecules.", "Magnetism: antiferromagnetic, with no net moment. Spins are opposed in half of the U–U pairs at 3.48 Å and in all at 4.93 Å. The spins form alternating (111) layers, 2.8 Å apart. The pairs that N bridges at over 140° are U–N–U at 4.93 Å (180°), all opposed. The moments within atomic spheres, whose radii are about 0.4 of each atom's shortest bond and so grow with it, are U ±1.49 μB.", "This is the lowest state found from 15 collinear starts. On the structure relaxed from parallel spins, rougher runs with fewer k-points give the states these energies in meV per U, by the share of U–U pairs that are opposed: parallel, 0; this order (half at 3.47 Å and all at 4.90 Å), +21; 1/3 at 3.47 Å and 1/3 at 4.90 Å, +39; 1/4 at 3.47 Å and half at 4.90 Å, +42. With each relaxed and with the full k-points, this state lies 5.0 meV per U below parallel spins. The list leaves out further states, from +75 up.", "This order strains the crystal by up to 2.7%, which is averaged out in the structure above.", "Band gap (r²SCAN-L): none, so it is a metal. The density of states at the Fermi level, averaged over about 0.1 eV, is 0.71 per eV per atom. Spin–orbit coupling, which is left out, splits the 5f bands of uranium, and DFT can miss strong correlation in them, so the real states at the Fermi level may be quite different."]}, "run_times": {"this_calculation": ["VASP, r²SCAN-L single point, 20 runs (light settings): from 35 s (2 atoms, 11×11×11 k-mesh) to 17 min (4 atoms, 864 k-points, spin-polarised) on 4 vCPUs (AMD EPYC), summing to 1.7 h.", "The learned potential PET-OMat, finite-difference Hessian to precondition DFT's relaxation, 4 runs: from 9 s (2 atoms) to 9 s (4 atoms) on 4 vCPUs (AMD EPYC), summing to 36 s.", "VASP, r²SCAN-L relaxation (2 atoms, 12×12×12 k-mesh, spin-polarised, 4 steps): 3.1 min on 4 vCPUs (AMD EPYC).", "VASP, r²SCAN-L relaxation, 4 runs (spin-polarised): from 4.3 min (2 atoms, 16×16×16 k-mesh, 3 steps) to 17 min (4 atoms, 2,048 k-points, 3 steps) on 16 vCPUs, summing to 36 min.", "VASP, r²SCAN-L single point with band energies (4 atoms, 2,048 k-points, bands at 213 k-points, spin-polarised): 3.9 min on 16 vCPUs (Intel Xeon).", "Together these used 18 vCPU-hours."]}}